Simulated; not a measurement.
{"material": "A free film of monoclinic (P2₁/c) HfO2 with (-111) faces, 6 layers of cations thick, in a 2×1 cell, at its crystal's own lattice, bare, doped with 1 × (2 Al for Hf and 1 O vacancy) in the cell", "series": ["A free film of monoclinic (P2₁/c) HfO2 with (-111) faces, 6 layers of cations thick, at its crystal's own lattice, bare, doped with 1 × (2 Al for Hf and 1 O vacancy) in the cell. What changes is the cell, in which a larger one dilutes the dopants.", "A free film of monoclinic (P2₁/c) HfO2 with (-111) faces, 6 layers of cations thick, in a 2×1 cell, at its crystal's own lattice, bare, doped with 1 × (a dopant's neutral group) in the cell. What changes is the dopant.", "A free film of a compound in the phase monoclinic (P2₁/c) with (-111) faces, 6 layers of cations thick, in a 2×1 cell, at its crystal's own lattice, bare, doped with 1 × (2 Al for the host's cation and 1 O vacancy) in the cell. What changes is the compound.", "A free film of HfO2, 6 layers of cations thick, with 8 in each, at its crystal's own lattice, doped with 1 × (2 Al for Hf and 1 O vacancy) in the cell. What changes is the phase and its face."], "method": "Plane-wave PAW DFT in VASP 6.6.1, with static nuclei and a 600 eV cutoff, on a neutral periodic film of Hf46Al2O95 with 14 Å of vacuum and a dipole correction. It was cut from the crystal's r²SCAN+rVV10 structure (indexed on a cell of 5.087, 5.183 and 5.249 Å at 90.0°, 99.3° and 90.0°), with a face of 13.386 × 7.262 Å at 63.7°. Energies are on a 1×1 k-mesh that is shifted off Γ. Levels are on a 1×2 one with Γ, which can miss a band's edge, and so are HSE06's energies, as differences from r²SCAN+rVV10's. One-shot HSE06 is HSE06's energy and levels on r²SCAN+rVV10's orbitals, without self-consistency. There is no vibrational energy, substrate or electrode. The cell has 48 cation sites, 8 in each layer, so the dopants aren't dilute. At each depth the learned potential PET-MAD, with an electrostatic term of ours, searched their sites and surroundings, from the undoped film's r²SCAN+rVV10 structure. The dopants stay in the named layers of cations, or for an anion beside them, and anything that only balances their charge may lie about a layer further. The middle is only 2 layers under a face's, so it isn't the bulk. It is both central layers, which dopants may share, so the sign of the vacuum's step there can depend on which the search took. r²SCAN+rVV10 relaxed the lowest few, with every atom free and steps from PET-MAD, and the other functionals' values are single points on the lowest that keeps the phase, or failing that the lowest. For the solution energy the undoped film takes up 2 cations of corundum and gives off 2 cations of monoclinic HfO2. By our own mark, a doped film keeps its phase if the bonds of the half of its cations that lie furthest from the dopants are, as vectors, within 0.16 Å of the undoped film's on average.", "known_errors": ["r²SCAN+rVV10's segregation energies, against 4 estimated from annealed surfaces (Y in ZrO2 and Al2O3, Ca in MgO and Mg in Al2O3): 143% off on average (our mark is 50%), and 3 are too large in size; 4 of 4 have the right sign. This missed our marks. Their trends across dopants, and the solution energies, are unchecked.", "The crystals' ionisation energies in HSE06, one-shot or self-consistent, against 9 from photoemission on oxides and GaN: 7% off on average (our mark is 10%), and 3 are too large in size; the changes between them are 71% off (mark 50%), and 24 of 27 go the right way. This missed our marks.", "A search with twice the effort, from another seed, found a lower form, by over 0.05 eV a cell, in 3 of 35 of the dopants' depths that keep their phase. The largest gain was 1.05 eV a cell, or 70% of their mean solution energy.", "In PBEsol, Quantum ESPRESSO's energies for each area differ from VASP's by 1.1% on average, in 82 of our bare films.", "On average over the 348 of our bare HfO2 films that had both, one-shot HSE06 differs from self-consistent HSE06 by 0.3% in the energy for each area, +0.05 eV (+0.6%) in the ionisation energy and +0.13 eV (+2.5%) in the gap.", "Another code, our DFT code, with its own PAW files, puts the polar, antipolar and tetragonal crystals' r²SCAN+rVV10 energies over the monoclinic's within 2.1 meV per cation of VASP's, and within 3.5%.", "A dopant's own empty level may be further off. One-shot gaps are wider than self-consistent ones by 10% in TiO2, 32% in CeO2, and within 5% of them in our other compounds that had both.", "A doped film often has several nearly tied forms, and which is lowest can change the vacuum's step by 1 eV, or as much as its whole size."], "thickness_at_the_crystal's_density_nm": 1.88, "segregation_energy_eV_per_Al": {"about": "The film's energy with the dopants there, over that with them in its middle.", "in the top layer": {"r²SCAN+rVV10": -1.045, "r²SCAN": -0.92, "PBEsol": -0.872, "LDA": -0.97, "one-shot HSE06": -0.829, "methods_agree_on_the_sign": "yes"}, "in the second layer": {"r²SCAN+rVV10": -0.211, "r²SCAN": -0.179, "PBEsol": -0.195, "LDA": -0.256, "one-shot HSE06": -0.176, "methods_agree_on_the_sign": "yes"}}, "about_the_edges": "Against the vacuum beside each face. The film's own edges are its last filled and first empty levels, wherever in the film they lie.", "the_undoped_film's_own_edges_eV": {"r²SCAN+rVV10": {"top": {"ionisation_energy": 6.85, "electron_affinity": 2.66}, "bottom": {"ionisation_energy": 6.85, "electron_affinity": 2.66}, "gap": 4.18}, "one-shot HSE06": {"top": {"ionisation_energy": 7.6, "electron_affinity": 2.2}, "bottom": {"ionisation_energy": 7.6, "electron_affinity": 2.2}, "gap": 5.4}}, "about_the_sites": "Coordinations are Hoppe's effective ones, with their weighted bond lengths, and charges are Bader's. A vacancy's place is the undoped film's O site that is left over when the others are paired with the doped film's anions. Those often move so that two or more sites share the vacancy, and another of them, a few Å away, could then as well have been given.", "with_the_dopants": {"in the top layer": {"search": "PET-MAD relaxed 800 starts, of which 0 left the phase, and r²SCAN+rVV10 relaxed 3. Of PET-MAD's starts, 3 came from the forms that like dopants or hosts take. The others ended +0.35 and +0.35 eV from this one.", "r²SCAN+rVV10_change_in_the_bonds_far_from_them_A": 0.01, "that_change_in_each_layer_from_the_top_A": [0.43, 0.14, 0.06, 0.02, 0.01, 0.01], "solution_energy_eV_per_Al": {"r²SCAN+rVV10": 0.664, "r²SCAN": 0.679, "PBEsol": 0.657, "LDA": 0.768, "one-shot HSE06": 0.713, "methods_agree_on_the_sign": "yes"}, "change_from_the_undoped_film_in_the_top's_vacuum_over_the_bottom's_eV": {"r²SCAN+rVV10": -0.46, "r²SCAN": -0.46, "PBEsol": -0.43, "LDA": -0.42}, "the_film's_own_edges_eV": {"r²SCAN+rVV10": {"top": {"ionisation_energy": 6.39, "electron_affinity": 2.19}, "bottom": {"ionisation_energy": 6.85, "electron_affinity": 2.65}, "gap": 4.2}, "one-shot HSE06": {"top": {"ionisation_energy": 7.14, "electron_affinity": 1.72}, "bottom": {"ionisation_energy": 7.6, "electron_affinity": 2.18}, "gap": 5.42}}, "r²SCAN+rVV10_sites": [{"what": "Al", "depth_under_the_top_layer_A": 0.26, "coordination": 4.7, "bond_A": 1.869, "bader_charge_e": 2.5}, {"what": "Al", "depth_under_the_top_layer_A": 0.4, "distances_to_those_before_A": [3.54], "coordination": 4.8, "bond_A": 1.88, "bader_charge_e": 2.5}, {"what": "O vacancy", "depth_under_the_top_layer_A": -0.19, "distances_to_those_before_A": [2.27, 2.5]}]}, "in the second layer": {"search": "PET-MAD relaxed 898 starts, of which 0 left the phase, and r²SCAN+rVV10 relaxed 3. Of PET-MAD's starts, 4 came from the forms that like dopants or hosts take. The others ended +0.10 and +0.21 eV from this one.", "r²SCAN+rVV10_change_in_the_bonds_far_from_them_A": 0.01, "that_change_in_each_layer_from_the_top_A": [0.2, 0.28, 0.08, 0.02, 0.01, 0.0], "solution_energy_eV_per_Al": {"r²SCAN+rVV10": 1.499, "r²SCAN": 1.42, "PBEsol": 1.335, "LDA": 1.481, "one-shot HSE06": 1.366, "methods_agree_on_the_sign": "yes"}, "change_from_the_undoped_film_in_the_top's_vacuum_over_the_bottom's_eV": {"r²SCAN+rVV10": -0.25, "r²SCAN": -0.25, "PBEsol": -0.24, "LDA": -0.24}, "the_film's_own_edges_eV": {"r²SCAN+rVV10": {"top": {"ionisation_energy": 6.6, "electron_affinity": 2.41}, "bottom": {"ionisation_energy": 6.85, "electron_affinity": 2.66}, "gap": 4.19}, "one-shot HSE06": {"top": {"ionisation_energy": 7.35, "electron_affinity": 1.94}, "bottom": {"ionisation_energy": 7.61, "electron_affinity": 2.2}, "gap": 5.41}}, "r²SCAN+rVV10_sites": [{"what": "Al", "depth_under_the_top_layer_A": 3.23, "coordination": 5.8, "bond_A": 1.948, "bader_charge_e": 2.53}, {"what": "Al", "depth_under_the_top_layer_A": 3.04, "distances_to_those_before_A": [3.78], "coordination": 5.8, "bond_A": 1.942, "bader_charge_e": 2.52}, {"what": "O vacancy", "depth_under_the_top_layer_A": 2.4, "distances_to_those_before_A": [2.35, 2.33]}]}, "in the middle": {"search": "PET-MAD relaxed 906 starts, of which 0 left the phase, and r²SCAN+rVV10 relaxed 3. Of PET-MAD's starts, 5 came from the forms that like dopants or hosts take. The others ended +0.13 and +0.19 eV from this one.", "r²SCAN+rVV10_change_in_the_bonds_far_from_them_A": 0.02, "that_change_in_each_layer_from_the_top_A": [0.01, 0.03, 0.1, 0.3, 0.07, 0.03], "solution_energy_eV_per_Al": {"r²SCAN+rVV10": 1.709, "r²SCAN": 1.599, "PBEsol": 1.529, "LDA": 1.737, "one-shot HSE06": 1.542, "methods_agree_on_the_sign": "yes"}, "change_from_the_undoped_film_in_the_top's_vacuum_over_the_bottom's_eV": {"r²SCAN+rVV10": -0.03, "r²SCAN": -0.03, "PBEsol": -0.02, "LDA": -0.02}, "the_film's_own_edges_eV": {"r²SCAN+rVV10": {"top": {"ionisation_energy": 6.82, "electron_affinity": 2.62}, "bottom": {"ionisation_energy": 6.85, "electron_affinity": 2.65}, "gap": 4.2}, "one-shot HSE06": {"top": {"ionisation_energy": 7.57, "electron_affinity": 2.14}, "bottom": {"ionisation_energy": 7.6, "electron_affinity": 2.17}, "gap": 5.43}}, "r²SCAN+rVV10_sites": [{"what": "Al", "depth_under_the_top_layer_A": 9.38, "coordination": 4.8, "bond_A": 1.901, "bader_charge_e": 2.51}, {"what": "Al", "depth_under_the_top_layer_A": 9.19, "distances_to_those_before_A": [2.89], "coordination": 4.9, "bond_A": 1.894, "bader_charge_e": 2.51}, {"what": "O vacancy", "depth_under_the_top_layer_A": 9.18, "distances_to_those_before_A": [2.39, 2.25]}]}}, "r²SCAN+rVV10_structure_with_the_dopants_in_the_top_layer": {"cell_A": [[13.386, 0.0, 0.0], [3.221, 6.509, 0.0], [0.0, 0.0, 32.1]], "fractional_positions": {"O": "0.7234 0.8739 0.7820; 0.9239 0.9899 0.7667; 0.1888 0.5103 0.7634; 0.6905 0.5033 0.7617; 0.4370 0.0078 0.7603; 0.0490 0.1641 0.7598; 0.4975 0.3382 0.7567; 0.2808 0.7610 0.7462; 0.9067 0.5328 0.7462; 0.7376 0.1836 0.7238; 0.2490 0.1690 0.7232; 0.5103 0.6798 0.7186; 0.0218 0.7031 0.7146; 0.6909 0.8404 0.7051; 0.1238 0.9511 0.6874; 0.8939 0.2320 0.6873; 0.3890 0.2602 0.6856; 0.5743 0.3486 0.6741; 0.0748 0.3546 0.6739; 0.3473 0.8848 0.6693; 0.8475 0.8790 0.6684; 0.1908 0.5389 0.6573; 0.6906 0.5280 0.6570; 0.5498 0.9026 0.6400; 0.8979 0.5424 0.6280; 0.3959 0.5512 0.6272; 0.0447 0.8925 0.6234; 0.6751 0.0685 0.6200; 0.1777 0.0760 0.6176; 0.8500 0.2093 0.6095; 0.3513 0.2050 0.6083; 0.5515 0.5812 0.5887; 0.0569 0.5566 0.5882; 0.7266 0.7111 0.5772; 0.2286 0.7130 0.5761; 0.0058 0.2355 0.5699; 0.5065 0.2391 0.5698; 0.8500 0.8811 0.5602; 0.3487 0.8867 0.5581; 0.7108 0.2550 0.5417; 0.2106 0.2559 0.5387; 0.5518 0.9053 0.5297; 0.0523 0.9032 0.5290; 0.8309 0.4285 0.5232; 0.3306 0.4323 0.5227; 0.0060 0.5621 0.5111; 0.5082 0.5596 0.5111; 0.7056 0.9445 0.4911; 0.2053 0.9433 0.4903; 0.8813 0.0743 0.4795; 0.3820 0.0750 0.4788; 0.6607 0.6002 0.4725; 0.1599 0.5999 0.4720; 0.0026 0.2475 0.4604; 0.5025 0.2479 0.4603; 0.8636 0.6204 0.4442; 0.3639 0.6206 0.4440; 0.7053 0.2685 0.4322; 0.2052 0.2683 0.4320; 0.4847 0.7939 0.4251; 0.9839 0.7942 0.4250; 0.6621 0.9218 0.4136; 0.1619 0.9219 0.4132; 0.8554 0.3166 0.3931; 0.3550 0.3176 0.3928; 0.0351 0.4397 0.3816; 0.5354 0.4395 0.3816; 0.8129 0.9682 0.3746; 0.3131 0.9681 0.3744; 0.6562 0.6123 0.3622; 0.1559 0.6123 0.3621; 0.5165 0.9900 0.3473; 0.0163 0.9900 0.3471; 0.8597 0.6365 0.3341; 0.3598 0.6363 0.3340; 0.6367 0.1633 0.3269; 0.1366 0.1633 0.3269; 0.8156 0.2764 0.3151; 0.3158 0.2761 0.3150; 0.5122 0.6825 0.2957; 0.0121 0.6823 0.2957; 0.6873 0.8148 0.2850; 0.1872 0.8148 0.2848; 0.9643 0.3405 0.2784; 0.4644 0.3404 0.2783; 0.8029 0.9843 0.2551; 0.3028 0.9843 0.2550; 0.6690 0.3464 0.2458; 0.1689 0.3464 0.2457; 0.5190 0.0129 0.2352; 0.0188 0.0131 0.2352; 0.7856 0.5269 0.2317; 0.2857 0.5268 0.2317; 0.4750 0.6577 0.2180; 0.9748 0.6578 0.2180", "Hf": "0.6121 0.8127 0.7543; 0.8638 0.2864 0.7473; 0.3591 0.3183 0.7457; 0.1129 0.8525 0.7428; 0.8349 0.8544 0.7380; 0.0850 0.3947 0.7374; 0.7516 0.2112 0.6577; 0.2515 0.2169 0.6571; 0.5129 0.6612 0.6504; 0.0112 0.6692 0.6484; 0.7327 0.7594 0.6437; 0.2286 0.7697 0.6412; 0.0010 0.1912 0.6382; 0.4958 0.2123 0.6359; 0.9099 0.5655 0.5609; 0.4086 0.5747 0.5601; 0.6714 0.0188 0.5524; 0.1690 0.0236 0.5514; 0.8893 0.1178 0.5485; 0.3874 0.1231 0.5465; 0.6508 0.5677 0.5393; 0.1491 0.5693 0.5390; 0.5628 0.9351 0.4627; 0.0621 0.9350 0.4624; 0.8247 0.3822 0.4554; 0.3242 0.3837 0.4550; 0.0408 0.4862 0.4495; 0.5412 0.4862 0.4494; 0.8039 0.9325 0.4414; 0.3036 0.9329 0.4410; 0.7149 0.3018 0.3658; 0.2146 0.3020 0.3657; 0.4774 0.7509 0.3572; 0.9771 0.7510 0.3572; 0.6959 0.8480 0.3510; 0.1959 0.8478 0.3509; 0.9549 0.3041 0.3439; 0.4550 0.3042 0.3438; 0.6263 0.1193 0.2631; 0.1261 0.1194 0.2630; 0.8714 0.6684 0.2626; 0.3715 0.6684 0.2626; 0.8459 0.2281 0.2541; 0.3459 0.2280 0.2540; 0.6030 0.6713 0.2456; 0.1029 0.6712 0.2456", "Al": "0.5962 0.4017 0.7329; 0.3603 0.8863 0.7283"}}, "run_times": ["a crystal's r²SCAN+rVV10 relaxation in VASP, with steps from PET-MAD (12 atoms): 473 s on 16 vCPUs (AMD EPYC).", "a search of the faces with the learned potential PET-MAD, 4 runs (72 to 144 atoms): 205 to 879 s each on 16 vCPUs (AMD EPYC, Intel Xeon).", "a film's r²SCAN+rVV10 relaxation in VASP, with steps from PET-MAD (72 atoms): 1,183 s on 16 vCPUs (AMD EPYC).", "a film's r²SCAN+rVV10 relaxation in VASP, with steps from PET-MAD, 10 runs (143 to 144 atoms): 1,386 to 2,559 s each on 32 vCPUs (AMD EPYC, Intel Xeon).", "a search of the dopants' sites with the learned potential PET-MAD, 12 runs (143 atoms): 536 to 877 s each on 32 vCPUs (AMD EPYC, Intel Xeon).", "a search of the dopants' sites with the learned potential PET-MAD, 3 runs (143 atoms): 115 to 154 s each on 8 vCPUs (AMD EPYC).", "a film's single points in VASP, in r²SCAN+rVV10, r²SCAN, PBEsol and the LDA, with Bader's charges by critic2, 4 runs (143 to 144 atoms): 2,604 to 4,327 s each on 32 vCPUs (AMD EPYC, Intel Xeon).", "a film's one-shot HSE06 single point in VASP, after one in r²SCAN+rVV10, 4 runs (143 to 144 atoms): 2,833 to 3,570 s each on 32 vCPUs (AMD EPYC, Intel Xeon).", "a crystal's single points in VASP, in r²SCAN+rVV10, r²SCAN, PBEsol and the LDA, with Bader's charges by critic2, 2 runs (10 to 24 atoms): 278 to 283 s each on 8 vCPUs (AMD EPYC, Intel Xeon).", "a crystal's one-shot HSE06 single point in VASP, after one in r²SCAN+rVV10 (24 atoms): 340 s on 16 vCPUs (Intel Xeon).", "a crystal's r²SCAN+rVV10 relaxation in VASP, with steps from PET-MAD (10 atoms): 385 s on 8 vCPUs (AMD EPYC).", "a crystal's one-shot HSE06 single point in VASP, after one in r²SCAN+rVV10, 2 runs (10 to 12 atoms): 135 to 153 s each on 8 vCPUs (AMD EPYC).", "a crystal's single points in VASP, in r²SCAN+rVV10, r²SCAN, PBEsol and the LDA, with Bader's charges by critic2 (12 atoms): 176 s on 16 vCPUs (AMD EPYC)."]}